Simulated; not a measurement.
{"formula": "Ba4MgSi2N6", "space_group": "Fddd", "property": "point defect", "of": {"defect": "La on Ba's site", "site": ["Ba", "16g", 0.125, 0.125, 0.2938]}, "method": {"name": "r²SCAN supercell at one k-point, searched from several starting structures in PBEsol, relaxed in VASP, given its energies by single points in our DFT code, corrected for its size, and set against HSE06's band edges", "program": "VASP 6.6.1 for the supercells' structures, with our DFT code for their energies, our DFT code for the band edges and the permittivity, and pydefect 0.10.1 for the correction", "known_error": "Twenty donors' levels were 0.15 eV from measured ones on average, but the seven deeper than 0.1 eV were 0.4 off and the worst 1.4; formation energies were 0.5 eV off for Schottky and Frenkel pairs, nearly all in halides, and a like calculation of neutral oxygen vacancies was 0.8 eV off. All those tests but the oxygen vacancies' had VASP's energies for the supercells, and not our DFT code's. The cells weren't relaxed again in our DFT code, which would usually change the energies only slightly."}, "notes": ["Charges from +1 to −1 were calculated, in a supercell of 78 atoms whose images lie 11.4 Å apart. There, at one mean-value k-point, away from Γ, VASP relaxed eleven defect structures with PBEsol, and then, with r²SCAN, the best at each charge that the defect held. A relaxation stops, often at its first step in the second functional, once it is predicted to gain under 4 meV more in the first or 8 meV in the second, and that gain is counted. One that runs out of steps may have up to 50 meV left. The size correction (after Kumagai and Oba) uses a static permittivity of 19 to 26 by axis. Of two sites it is on the one that is lowest at a charge of +1, by 0.60 eV in PBEsol. Its other charges were started only there, and on another site its levels may differ.", "The remaining notes are on the crystal's structure and ground state.", "The gap in r²SCAN is typically 20 to 30% too narrow, by our tests."], "caution": "Some of these results are doubtful; see the notes after them.", "structure": {"origin_choice": 2, "cell": {"a": 7.89, "b": 11.363, "c": 20.414}, "sites": [["Ba", "16g", 0.125, 0.125, 0.2938], ["Ba", "16g", 0.125, 0.125, 0.4749], ["Mg", "8a", 0.125, 0.125, 0.125], ["Si", "16e", 0.4671, 0.125, 0.125], ["N", "16f", 0.125, 0.5099, 0.125], ["N", "32h", 0.0855, 0.3705, 0.4431]], "relaxed_in": "r²SCAN", "starting_structure": "a calculated one from the Materials Project"}, "values": {"host_band_gap_eV": 2.56, "stable_charges": [1, 0], "further_charges_may_be_stable": true, "transition_levels": [{"charges": "+1/0", "above_valence_band_eV": 2.53, "below_conduction_band_eV": 0.02, "kind": "shallow donor"}], "formation_energy_with_fermi_level_at_valence_band_top_eV": {"+1": -1.56, "0": 0.97}, "formation_energy_with_fermi_level_in_mid_gap_eV": -0.28, "growth_for_these_energies": {"favours_the_defect": "most", "chemical_potentials_from_elements_at_0_K_eV": {"La": -1.25, "Ba": 0.0}, "in_equilibrium_with": ["solid BaSiN₂ from the Materials Project", "solid Ba₃N from the Materials Project", "solid LaN from our own calculations", "solid BaMg₃SiN₄ (structure by analogy)"]}}, "ground_state": {"method": "r²SCAN", "program": "our DFT code", "energy_above_hull_meV_per_atom": 0, "magnetic_order": "none"}, "notes_on_the_results": {"notes": ["Aligned by the mean electrostatic potential, HSE06's valence-band top lies 0.51 eV below r²SCAN's, and its conduction-band bottom 0.16 eV above r²SCAN's, whose gap is 1.89 eV with the supercell's settings. Unless it is said below, a deep level stays put while those edges move, so its depth changes by that edge's shift.", "The formation energies and levels are from single points in our DFT code with r²SCAN, at the same k-point, on the structures that VASP relaxed: the perfect cell's and the defect's at a charge of +1. The elements' energies are our DFT code's too, as the chemical potentials are. The structures, the spins, the orbitals that decide which states count and the band masses are VASP's. So are r²SCAN's own gap and band edges above.", "The level (+1/0) is shallow: no deeper state of its electron was found by a search that began in PBEsol, and a hydrogen-like model with a calculated band mass of 0.81 free-electron masses binds it by roughly 0.024 eV.", "At a charge of +1, it has 6 N at 2.38 to 3.17 Å, where Ba had 6 N at 2.64 to 3.00 Å, and lies 0.3 Å off the site.", "Where La has a partly filled d or f shell, its levels are less sure, since r²SCAN misplaces such a shell. At a charge of −1 the extra electrons spread widely from each of the search's usual starting structures that settled in PBEsol, whose conduction band lies too low. So four distorted starting structures were relaxed again at a k-point where that band lies 0.31 eV higher. None gave a settled structure with those electrons localised in the gap. A DX centre isn't ruled out.", "N₂ is taken as no richer than at 1000 K and 1 bar, and all else is at 0 K. With the Fermi level less than 1.56 eV above the valence-band top its energy is below zero, so it would form until it had pushed the Fermi level back.", "Only the nearest neighbours are listed, so longer bonds may be left out. HSE06 often makes so wide a gap too narrow, by a few tenths of an eV or, in the widest, by over 2 eV, so levels may lie further from one edge or both than is given, and one just inside the true gap may be missed. The edges' error also passes into the formation energies of charged states, and of those with a shallow or localised carrier."]}, "run_times": {"this_property": ["Our DFT code, r²SCAN single point, 3 runs: from 19 s (26 atoms, 24 k-points) to 91 s (78 atoms, 1 k-point, charged cell) on 4 vCPUs, summing to 2.6 min.", "Our DFT code, HSE06 single point with band energies (26 atoms, 24 k-points, bands at 3 k-points): 3.1 min on 16 vCPUs (AMD EPYC).", "Our DFT code, r²SCAN single point with band energies (26 atoms, 63 k-points, bands at 4 k-points): 8 s on 16 vCPUs (AMD EPYC).", "Our DFT code, r²SCAN DFPT Γ-point phonons, permittivity and Born charges with their ground state (26 atoms, 45 k-points, further k-points of its own for the field's response): 74 s on 16 vCPUs (AMD EPYC).", "pydefect, finite-size charge corrections, 10 runs: 2 to 3 s each on 4 vCPUs, summing to 21 s.", "Its runs, timed or not, include those on the perfect crystal, and any on an element, but not those behind its hull of competing phases."]}}